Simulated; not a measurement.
{"formula": "Co2Ta9S6", "space_group": "P-62m", "property": "vacancy", "of": {"defect": "Ta vacancy", "site": ["Ta", "6k", 0.2002, 0.737, 0.5], "charge": 0}, "method": {"name": "r²SCAN supercell, relaxed in a fixed cell", "program": "dft", "known_error": "In 25 pure metals the vacancy's energy was 0.3 eV from the measured one on average and up to 1.1 eV off; no alloy or metallic compound was checked, and of magnetic compounds only two oxides, whose O vacancies were 0.3 and 0.9 eV too high."}, "notes": ["It is in an antiferromagnetic supercell of 68 atoms that repeats every 10.8 Å.", "In the compound the chemical potential of Ta is at most its element's, and wherever it is lower, the vacancy costs less by as much.", "An element's sites are numbered in the order in which the structure lists them.", "The values leave out spin–orbit coupling.", "The remaining notes are on the crystal's structure and ground state.", "A measured crystal that otherwise matches it is reported with a distortion to a lower symmetry, which the calculated one lacks.", "r²SCAN can give a metal moments that are too large, or that the real one lacks, and can choose the wrong order."], "caution": "The crystal's structure or ground state is in some doubt; see the notes after the results.", "values": {"formation_energy_with_its_atom_put_in_its_element_eV": 2.59, "the_same_with_no_atom_moved_eV": 3.02, "element_as": "bcc Ta (space group Im-3m)", "change_of_net_moment_muB": 0.0}, "structure": {"cell": {"a": 10.224, "c": 3.346}, "sites": [["Co", "2c", "1/3", "2/3", 0], ["Ta", "3f", 0.4556, 0, 0], ["Ta", "6k", 0.2002, 0.737, 0.5], ["S", "3f", 0.7037, 0, 0], ["S", "3g", 0.2728, 0, 0.5]], "relaxed_in": "r²SCAN", "starting_structure": "a calculated one from the Materials Project"}, "ground_state": {"method": "r²SCAN", "program": "dft", "energy_above_hull_meV_per_atom": 0, "magnetic_order": "antiferromagnetic"}, "notes_on_the_results": {"notes": ["Of the sites that DFT relaxed, the cheapest is Ta2.", "Relaxing moves the nearest atoms: 3 S by 0.06 Å inwards; 2 Co by 0.16 Å inwards.", "A learned potential (PET-OMat) gave DFT its first guesses, and found no other low minimum by pushing the atoms around this vacancy. Also relaxed: another Ta2, 0.13 eV higher (its largest move is Co's 0.16 Å); a third Ta2, 0.14 eV higher (its largest move is Co's 0.17 Å). Further sites were relaxed only with that potential, which puts Ta1 and another Ta1 higher, though it can misrank them.", "The remaining notes are on the crystal's structure and ground state.", "In its magnetic order, a distortion shifts atoms by up to 0.01 Å, which is averaged out in the structure that is given."]}, "run_times": {"this_property": ["The learned potential PET-OMat, relaxations of a supercell with a vacancy (67 atoms, 5 defect positions): 45 s on 16 vCPUs (AMD EPYC).", "r²SCAN relaxation in a fixed cell, 4 runs (16 k-points, spin-polarised): from 2.8 min (68 atoms, 5 steps) to 4.1 min (67 atoms, 8 steps) on 16 vCPUs (AMD EPYC), summing to 14 min.", "r²SCAN single point, 8 runs (spin-polarised): from 53 s (34 atoms, 32 k-points) to 16 min (67 atoms, 144 k-points) on 16 vCPUs (AMD EPYC), summing to 56 min.", "Together these used 19 vCPU-hours.", "Its runs, timed or not, include those on the perfect crystal, but not any shared ones behind its element's energy."]}}